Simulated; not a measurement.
{"material": "amorphous Al₀.₈Ta₀.₂O₁.₇ on Ga₂AsP", "family": "amorphous insulators on silicon, germanium and other cubic channels", "design": {"channel": "Ga2AsP", "host": "Al", "guest": "Ta", "share": 0.2, "nitrogen": 0}, "what": "one cell of amorphous Al₀.₈Ta₀.₂O₁.₇", "formula": "Al35Ta9O75", "method": "Quenched from the melt with the learned potential PET-MAD, which also gave the vibrations, and relaxed with its cell in r²SCAN (our DFT code). The gap with vibrations is from one snapshot, so its difference from the gap at rest is noisy. A gap is at Γ. It passes over one filled level for every 20 anions, and up to as many empty ones that are spread over fewer than ten atoms. The number of empty levels that are passed over is 3 in r²SCAN, 2 in HSE06, and in dielectric-dependent PBE0 2 at rest and 2 in the snapshot. So those four gaps may not all end on the same level. With 2 empty levels passed over in each, and the same filled ones, the gaps would be 4.55, 5.71, 7.51 and 7.13 eV. Our DFT code is version 0.2.0, and VASP is version 6.6.1, in our patched build r10. PET-MAD gives forces in two ways, as the gradient of its energy and by a quicker direct prediction, which needn't agree with it. This cell was quenched with the gradient, and the glasses in the method's own check against measurements with the direct forces. The optical permittivity is from r²SCAN in VASP.", "check_against_measurements": {"summary": "This method failed its check, against internal photoemission from one group on 12 channels and photoemission from seven groups on silicon. Between channels, a change in the insulator's conduction edge over the channel's valence edge was 0.68 eV off (root mean square), where 0.5 was allowed and predicting no change gives 0.70. A change of insulator was 0.69 eV off for electrons, against 0.64, and 0.87 for holes, against 0.92. Without silica, both were about twice as far off as predicting no change. Against internal photoemission, the conduction edges of insulators other than silica lay 0.5 eV too low on silicon, on average, and 0.5 eV too high on germanium. Barriers for holes were 0.7 eV too high on average, and Al₂O₃'s and HfO₂'s on silicon 0.9 to 2.3 eV too high. Nine of the alloy channels weren't compared, SiGe among them. The channel's gap, which the barrier for electrons subtracts, is unchecked, as are the density, the permittivity and the bonds.", "properties": {}}, "caveats": ["By our own rule, a cell is partly crystallised if its cations' strongest Bragg peak is over half a perfect crystal's. Glassy ones have 0.15 to 0.4 of it, and some lie between.", "The hybrid's gaps of these glasses can miss those of real films by about 2 eV either way. Silica's is 9.9 eV against a measured 8.9 (Afanas'ev and Stesmans, 2000)."], "quench_ps": 13.8, "partly_crystallised": false, "density_g_cm3": 4.046, "optical_permittivity_zz": 2.835, "gap_ev": {"r2scan": 4.622, "hse06": 5.71, "dielectric_dependent_pbe0": 7.51, "dielectric_dependent_pbe0_with_vibrations": 7.134}, "cations": {"Al": {"anions_around": 4.371, "median_bond_angstrom": 1.793}, "Ta": {"anions_around": 5.222, "median_bond_angstrom": 1.92}}, "largest_force_left_ev_angstrom": 0.058, "structure_from_learned_potential": {"lattice_angstrom": [[11.58, 0.0, 0.0], [0.0, 11.58, 0.0], [0.0, 0.0, 11.58]], "sites_fractional": [["Al", 0.7811, 0.3505, 0.8848], ["O", 0.9726, 0.2189, 0.58], ["Al", 0.0672, 0.486, 0.5537], ["O", 0.3863, 0.6187, 0.7105], ["O", 0.6427, 0.6637, 0.6859], ["O", 0.4567, 0.2123, 0.9004], ["O", 0.0536, 0.4165, 0.1122], ["Al", 0.5072, 0.704, 0.738], ["O", 0.2769, 0.3351, 0.0491], ["Al", 0.8263, 0.1275, 0.8106], ["O", 0.7132, 0.1987, 0.8933], ["O", 0.6735, 0.4473, 0.8234], ["O", 0.5443, 0.0651, 0.054], ["O", 0.0381, 0.7146, 0.2939], ["Ta", 0.9295, 0.0373, 0.0631], ["O", 0.8901, 0.0156, 0.8895], ["O", 0.8791, 0.7348, 0.8338], ["O", 0.079, 0.3307, 0.8795], ["O", 0.1811, 0.0113, 0.591], ["O", 0.6249, 0.9749, 0.5683], ["O", 0.3518, 0.9531, 0.9536], ["O", 0.8929, 0.4669, 0.9028], ["O", 0.8062, 0.3491, 0.0423], ["O", 0.2309, 0.9888, 0.2896], ["O", 0.5407, 0.0305, 0.8243], ["Al", 0.1994, 0.1114, 0.7112], ["Ta", 0.6656, 0.3718, 0.4253], ["O", 0.7069, 0.748, 0.1638], ["Al", 0.9498, 0.9781, 0.3723], ["Al", 0.3862, 0.0774, 0.8522], ["Ta", 0.1253, 0.2299, 0.4898], ["O", 0.3223, 0.4149, 0.3041], ["Al", 0.1058, 0.175, 0.922], ["O", 0.021, 0.4179, 0.6817], ["O", 0.2826, 0.6549, 0.9309], ["O", 0.9728, 0.1983, 0.0177], ["Al", 0.7009, 0.523, 0.6877], ["Al", 0.1414, 0.4596, 0.7718], ["O", 0.1876, 0.5355, 0.6303], ["O", 0.4498, 0.4417, 0.9346], ["O", 0.9109, 0.8665, 0.0286], ["Al", 0.3422, 0.8995, 0.3154], ["Al", 0.5847, 0.137, 0.9247], ["O", 0.0282, 0.8714, 0.46], ["Al", 0.7283, 0.781, 0.3137], ["O", 0.5118, 0.5904, 0.2704], ["O", 0.7914, 0.0856, 0.6718], ["O", 0.0689, 0.6618, 0.0541], ["Al", 0.7613, 0.8633, 0.0709], ["O", 0.3391, 0.0366, 0.7148], ["Al", 0.7827, 0.9433, 0.5972], ["O", 0.9971, 0.0231, 0.2174], ["O", 0.2286, 0.5614, 0.202], ["O", 0.0944, 0.3814, 0.4457], ["Al", 0.2827, 0.647, 0.6048], ["Al", 0.5847, 0.9392, 0.7117], ["Al", 0.3687, 0.5581, 0.8589], ["Al", 0.9576, 0.871, 0.8518], ["Al", 0.1987, 0.9203, 0.9875], ["Al", 0.3792, 0.2837, 0.3606], ["O", 0.6011, 0.8263, 0.3685], ["O", 0.1758, 0.2497, 0.6472], ["Al", 0.3483, 0.3226, 0.9116], ["Al", 0.0138, 0.2696, 0.7242], ["Al", 0.1406, 0.6869, 0.9212], ["O", 0.4656, 0.8439, 0.691], ["O", 0.0762, 0.5901, 0.8256], ["O", 0.3057, 0.7457, 0.2945], ["O", 0.8298, 0.7944, 0.561], ["O", 0.722, 0.8758, 0.7335], ["O", 0.2804, 0.4295, 0.8204], ["O", 0.9879, 0.8914, 0.7026], ["O", 0.2142, 0.8384, 0.111], ["O", 0.7557, 0.25, 0.4663], ["O", 0.1112, 0.836, 0.8932], ["O", 0.3522, 0.6039, 0.4738], ["O", 0.6214, 0.2622, 0.1675], ["O", 0.1576, 0.2361, 0.2326], ["O", 0.8387, 0.5812, 0.6934], ["Al", 0.5876, 0.6483, 0.149], ["O", 0.7791, 0.0155, 0.1166], ["Ta", 0.4801, 0.8895, 0.0526], ["Ta", 0.5408, 0.1302, 0.2083], ["Ta", 0.196, 0.3801, 0.1738], ["O", 0.2559, 0.1715, 0.8671], ["O", 0.1138, 0.042, 0.0097], ["Ta", 0.3604, 0.5881, 0.3182], ["Ta", 0.9271, 0.7283, 0.4286], ["O", 0.8475, 0.0238, 0.4764], ["O", 0.6349, 0.5196, 0.0735], ["O", 0.4017, 0.9279, 0.4607], ["O", 0.8734, 0.2709, 0.7888], ["O", 0.7953, 0.6572, 0.3719], ["O", 0.6291, 0.8723, 0.9932], ["O", 0.4505, 0.9436, 0.2056], ["O", 0.0598, 0.127, 0.7822], ["O", 0.7232, 0.4315, 0.2873], ["Al", 0.9245, 0.5861, 0.8186], ["Al", 0.7034, 0.3904, 0.1431], ["O", 0.515, 0.3223, 0.4126], ["O", 0.8564, 0.8627, 0.3214], ["Ta", 0.1483, 0.7085, 0.1814], ["O", 0.6674, 0.457, 0.5594], ["Al", 0.5801, 0.512, 0.9292], ["O", 0.2321, 0.7957, 0.6055], ["Al", 0.9674, 0.3636, 0.9983], ["Al", 0.5572, 0.949, 0.4368], ["Al", 0.842, 0.1571, 0.5459], ["Al", 0.0932, 0.8877, 0.5978], ["O", 0.4011, 0.1946, 0.2397], ["O", 0.4748, 0.7357, 0.0931], ["O", 0.9999, 0.6085, 0.5039], ["O", 0.5896, 0.0704, 0.3473], ["Al", 0.3307, 0.9223, 0.6051], ["O", 0.5195, 0.6396, 0.8768], ["O", 0.0513, 0.1098, 0.3986], ["Al", 0.131, 0.0899, 0.2657], ["Al", 0.7859, 0.7366, 0.7015], ["O", 0.2795, 0.214, 0.4448]]}, "structure_after_r2scan": {"lattice_angstrom": [[11.728, 0.117, 0.169], [0.117, 11.204, 0.084], [0.169, 0.084, 11.787]], "sites_fractional": [["Al", 0.7796, 0.3515, 0.8912], ["O", 0.969, 0.2302, 0.5845], ["Al", 0.077, 0.485, 0.5629], ["O", 0.3874, 0.6247, 0.7094], ["O", 0.6463, 0.6641, 0.684], ["O", 0.442, 0.2111, 0.8856], ["O", 0.057, 0.4122, 0.1064], ["Al", 0.5109, 0.7043, 0.7298], ["O", 0.2842, 0.3331, 0.0505], ["Al", 0.8271, 0.1223, 0.8131], ["O", 0.7062, 0.1946, 0.8925], ["O", 0.6731, 0.452, 0.8286], ["O", 0.5307, 0.0675, 0.0444], ["O", 0.0439, 0.7176, 0.2961], ["Ta", 0.923, 0.0287, 0.0678], ["O", 0.8875, 0.0008, 0.8914], ["O", 0.8897, 0.731, 0.8186], ["O", 0.0822, 0.329, 0.8796], ["O", 0.1562, 0.0446, 0.5815], ["O", 0.6273, 0.9846, 0.5617], ["O", 0.3525, 0.9443, 0.9439], ["O", 0.8922, 0.4673, 0.9027], ["O", 0.8033, 0.3503, 0.0448], ["O", 0.2257, 0.9856, 0.2957], ["O", 0.5336, 0.0294, 0.8139], ["Al", 0.1885, 0.1106, 0.7152], ["Ta", 0.6578, 0.3758, 0.427], ["O", 0.7023, 0.747, 0.1784], ["Al", 0.9444, 0.9846, 0.3711], ["Al", 0.378, 0.069, 0.8376], ["Ta", 0.1279, 0.2168, 0.4995], ["O", 0.3206, 0.4089, 0.3037], ["Al", 0.0951, 0.1668, 0.9197], ["O", 0.0166, 0.4335, 0.6954], ["O", 0.2811, 0.665, 0.9321], ["O", 0.9623, 0.1962, 0.0099], ["Al", 0.7013, 0.5173, 0.687], ["Al", 0.1499, 0.4499, 0.7774], ["O", 0.1954, 0.5293, 0.6387], ["O", 0.4557, 0.4546, 0.9403], ["O", 0.9023, 0.8601, 0.0546], ["Al", 0.3438, 0.9014, 0.3148], ["Al", 0.5734, 0.1371, 0.914], ["O", 0.0314, 0.8789, 0.4533], ["Al", 0.7358, 0.7701, 0.3239], ["O", 0.5105, 0.584, 0.2785], ["O", 0.7925, 0.0882, 0.674], ["O", 0.0744, 0.6644, 0.0628], ["Al", 0.7524, 0.8651, 0.0839], ["O", 0.3305, 0.03, 0.6993], ["Al", 0.7822, 0.9475, 0.5927], ["O", 0.9904, 0.0276, 0.2201], ["O", 0.2325, 0.5617, 0.2016], ["O", 0.1018, 0.3789, 0.4582], ["Al", 0.2846, 0.6452, 0.6051], ["Al", 0.5885, 0.9445, 0.7024], ["Al", 0.371, 0.5702, 0.8595], ["Al", 0.9664, 0.869, 0.8315], ["Al", 0.1989, 0.9211, 0.9805], ["Al", 0.3804, 0.2769, 0.3643], ["O", 0.61, 0.81, 0.3875], ["O", 0.1665, 0.2605, 0.6595], ["Al", 0.3609, 0.3383, 0.9209], ["Al", 0.0081, 0.2741, 0.7264], ["Al", 0.1376, 0.6837, 0.9266], ["O", 0.4739, 0.8466, 0.6763], ["O", 0.0826, 0.5846, 0.8334], ["O", 0.3062, 0.7458, 0.2939], ["O", 0.8356, 0.7963, 0.5619], ["O", 0.7212, 0.8771, 0.7274], ["O", 0.2885, 0.4344, 0.8275], ["O", 0.0037, 0.8919, 0.691], ["O", 0.2218, 0.8448, 0.1067], ["O", 0.754, 0.2551, 0.4674], ["O", 0.1071, 0.8374, 0.8935], ["O", 0.3482, 0.5998, 0.4741], ["O", 0.614, 0.2659, 0.1595], ["O", 0.1633, 0.2334, 0.2303], ["O", 0.8373, 0.5738, 0.6879], ["Al", 0.5857, 0.648, 0.1607], ["O", 0.7683, 0.0239, 0.1189], ["Ta", 0.4743, 0.8849, 0.0496], ["Ta", 0.5447, 0.1242, 0.1998], ["Ta", 0.1964, 0.381, 0.1705], ["O", 0.2391, 0.1365, 0.8603], ["O", 0.1039, 0.0373, 0.0154], ["Ta", 0.3585, 0.5818, 0.321], ["Ta", 0.9368, 0.729, 0.432], ["O", 0.8478, 0.0324, 0.4783], ["O", 0.6345, 0.5266, 0.0733], ["O", 0.4095, 0.9308, 0.4533], ["O", 0.8687, 0.2723, 0.7917], ["O", 0.8131, 0.6468, 0.3791], ["O", 0.6274, 0.8681, 0.0017], ["O", 0.4501, 0.9393, 0.202], ["O", 0.0453, 0.1245, 0.7837], ["O", 0.7133, 0.4335, 0.2859], ["Al", 0.9367, 0.5704, 0.7992], ["Al", 0.6998, 0.3929, 0.1439], ["O", 0.5124, 0.3179, 0.4161], ["O", 0.8545, 0.8638, 0.3294], ["Ta", 0.1536, 0.7152, 0.1826], ["O", 0.6565, 0.4588, 0.5618], ["Al", 0.5831, 0.5279, 0.9318], ["O", 0.2402, 0.8057, 0.595], ["Al", 0.9655, 0.3646, 0.9982], ["Al", 0.5656, 0.9465, 0.4332], ["Al", 0.8431, 0.1669, 0.5503], ["Al", 0.1008, 0.9, 0.5819], ["O", 0.4073, 0.1849, 0.2475], ["O", 0.4726, 0.7271, 0.0966], ["O", 0.02, 0.618, 0.5139], ["O", 0.6009, 0.059, 0.3322], ["Al", 0.3537, 0.9136, 0.5989], ["O", 0.5164, 0.6548, 0.8718], ["O", 0.0455, 0.1183, 0.3954], ["Al", 0.1245, 0.0884, 0.2656], ["Al", 0.7896, 0.7334, 0.6991], ["O", 0.2813, 0.2097, 0.4521]]}, "run_times": ["r²SCAN and HSE06 on the channel's crystal in our DFT code (8 atoms): 49 s on 16 vCPUs (AMD EPYC).", "melt and quench of the insulator on the channel with PET-MAD, 10 runs (235 atoms): 700 to 1,373 s each on 16 vCPUs (AMD EPYC, Intel Xeon).", "r²SCAN relaxation of the stack in our DFT code, 10 runs (235 atoms): 227 to 734 s each on 16 vCPUs (Intel Xeon).", "melt, quench and vibrations of the glass with PET-MAD, on its energy's gradient, 6 runs (119 atoms): 4,141 to 4,448 s each on 4 vCPUs (AMD EPYC).", "r²SCAN relaxation of the glass in our DFT code, 6 runs (119 atoms): 109 to 292 s each on 16 vCPUs (AMD EPYC).", "levels of the glass in our DFT code, once with HSE06 and twice with dielectric-dependent PBE0, 6 runs (119 atoms): 168 to 453 s each on 16 vCPUs (AMD EPYC, Intel Xeon)."]}